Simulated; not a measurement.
{"series": "Cu adatoms at steps of Re", "what_changes": "the step", "about": "These values are gathered from the members' own records, and the series may have further members that aren't given here. A pair of members is compared in the methods that have both. The methods disagree on it if two put it in opposite orders, each by more than any stated margin, and it's otherwise too close to tell if one is within that margin. Signs are counted likewise. A percentage is null where the mean size is within the margin. Agreement between methods doesn't show that they're right.", "quantities": [{"quantity": "barrier for hopping along the step's foot, in eV", "methods_and_checks": ["Plane-wave PAW in the DFT code. Sites and paths were searched on a learned potential that was corrected to each member's first method, and were converged in every semilocal one, while any hybrid's values are single points. The steps lie only four to six rows apart, and wider terraces weren't tried. That, the slab's thinness and its k-mesh can each move a small value by a large part of itself. A barrier for hopping is the highest saddle on the lowest route that was found from the adatom's lowest site to a copy of it, less that site's energy. Against 5 measured barriers along steps, r²SCAN+rVV10's median error is 35% (0.27 eV), and against 10 measured Ehrlich–Schwoebel barriers it is 0.15 eV (120% of their mean size), with 0.68 eV the worst. PBEsol's are 39% and 136%, and RPBE's 30% and 98%. Always guessing the median measured value would err by 18% and 0.05 eV (44%), so both miss our marks. It was noticed afterwards that one measured descent probably counts from a trap at the step's brink. Counted so, r²SCAN+rVV10's median error falls to 0.10 eV (85%), which still misses. Real steps have kinks, at which descent can be easier."], "members": [{"member": "a B step (with a triangular microfacet) of Re(0001)", "r²SCAN+rVV10": 0.439, "PBEsol": 0.448, "RPBE": 0.389}, {"member": "an A step (with a square microfacet) of Re(0001)", "r²SCAN+rVV10": 0.65, "PBEsol": 0.653, "RPBE": 0.539}], "agreement": {"margin": 0.02, "all methods": {"on_each_member's_sign": {"agree": 2, "disagree": 0}, "on_each_pair's_order": {"agree": 1, "disagree": 0}}, "PBEsol against r²SCAN+rVV10": {"on_each_member's_sign": {"agree": 2, "disagree": 0}, "on_each_pair's_order": {"agree": 1, "disagree": 0}, "mean_difference": 0.006, "mean_absolute_difference_as_percent_of_the_mean_size": 1.1, "mean_absolute_difference_in_changes_between_members_as_percent_of_their_mean_size": 2.8}, "RPBE against r²SCAN+rVV10": {"on_each_member's_sign": {"agree": 2, "disagree": 0}, "on_each_pair's_order": {"agree": 1, "disagree": 0}, "mean_difference": -0.0805, "mean_absolute_difference_as_percent_of_the_mean_size": 14.8, "mean_absolute_difference_in_changes_between_members_as_percent_of_their_mean_size": 28.9}}}, {"quantity": "Ehrlich–Schwoebel barrier, by a hop, in eV", "methods_and_checks": ["Plane-wave PAW in the DFT code. Sites and paths were searched on a learned potential that was corrected to each member's first method, and were converged in every semilocal one, while any hybrid's values are single points. The steps lie only four to six rows apart, and wider terraces weren't tried. That, the slab's thinness and its k-mesh can each move a small value by a large part of itself. An Ehrlich–Schwoebel barrier is the descent's saddle less that of the terrace's hop. Against 5 measured barriers along steps, r²SCAN+rVV10's median error is 35% (0.27 eV), and against 10 measured Ehrlich–Schwoebel barriers it is 0.15 eV (120% of their mean size), with 0.68 eV the worst. PBEsol's are 39% and 136%, and RPBE's 30% and 98%. Always guessing the median measured value would err by 18% and 0.05 eV (44%), so both miss our marks. It was noticed afterwards that one measured descent probably counts from a trap at the step's brink. Counted so, r²SCAN+rVV10's median error falls to 0.10 eV (85%), which still misses. Real steps have kinks, at which descent can be easier."], "members": [{"member": "a B step (with a triangular microfacet) of Re(0001)", "r²SCAN+rVV10": 0.257, "PBEsol": 0.262, "RPBE": 0.171}, {"member": "an A step (with a square microfacet) of Re(0001)", "r²SCAN+rVV10": 0.279, "PBEsol": 0.276, "RPBE": 0.152}], "agreement": {"margin": 0.02, "all methods": {"on_each_member's_sign": {"agree": 2, "disagree": 0}, "on_each_pair's_order": {"agree": 0, "disagree": 0, "too_close_to_tell": 1}}, "PBEsol against r²SCAN+rVV10": {"on_each_member's_sign": {"agree": 2, "disagree": 0}, "on_each_pair's_order": {"agree": 0, "disagree": 0, "too_close_to_tell": 1}, "mean_difference": 0.001, "mean_absolute_difference_as_percent_of_the_mean_size": 1.5, "mean_absolute_difference_in_changes_between_members_as_percent_of_their_mean_size": 36.4}, "RPBE against r²SCAN+rVV10": {"on_each_member's_sign": {"agree": 2, "disagree": 0}, "on_each_pair's_order": {"agree": 0, "disagree": 0, "too_close_to_tell": 1}, "mean_difference": -0.107, "mean_absolute_difference_as_percent_of_the_mean_size": 39.7, "mean_absolute_difference_in_changes_between_members_as_percent_of_their_mean_size": 186.4}}}, {"quantity": "energy at the step's foot, from the terrace, in eV", "methods_and_checks": ["Plane-wave PAW in the DFT code. Sites and paths were searched on a learned potential that was corrected to each member's first method, and were converged in every semilocal one, while any hybrid's values are single points. The steps lie only four to six rows apart, and wider terraces weren't tried. That, the slab's thinness and its k-mesh can each move a small value by a large part of itself. It is negative where the step's foot binds the adatom more strongly than the terrace does. It wasn't checked against measurements."], "members": [{"member": "a B step (with a triangular microfacet) of Re(0001)", "r²SCAN+rVV10": -0.452, "PBEsol": -0.474, "RPBE": -0.31}, {"member": "an A step (with a square microfacet) of Re(0001)", "r²SCAN+rVV10": -0.779, "PBEsol": -0.778, "RPBE": -0.6}], "agreement": {"margin": 0.02, "all methods": {"on_each_member's_sign": {"agree": 2, "disagree": 0}, "on_each_pair's_order": {"agree": 1, "disagree": 0}}, "PBEsol against r²SCAN+rVV10": {"on_each_member's_sign": {"agree": 2, "disagree": 0}, "on_each_pair's_order": {"agree": 1, "disagree": 0}, "mean_difference": -0.0105, "mean_absolute_difference_as_percent_of_the_mean_size": 1.9, "mean_absolute_difference_in_changes_between_members_as_percent_of_their_mean_size": 7.0}, "RPBE against r²SCAN+rVV10": {"on_each_member's_sign": {"agree": 2, "disagree": 0}, "on_each_pair's_order": {"agree": 1, "disagree": 0}, "mean_difference": 0.161, "mean_absolute_difference_as_percent_of_the_mean_size": 26.1, "mean_absolute_difference_in_changes_between_members_as_percent_of_their_mean_size": 11.3}}}, {"quantity": "adsorption energy at the step's foot, in eV", "methods_and_checks": ["Plane-wave PAW in the DFT code. Sites and paths were searched on a learned potential that was corrected to each member's first method, and were converged in every semilocal one, while any hybrid's values are single points. The steps lie only four to six rows apart, and wider terraces weren't tried. That, the slab's thinness and its k-mesh can each move a small value by a large part of itself. An adsorption energy is from the clean slab and the free atom, and is negative where the atom binds. Against 26 measured adsorption energies of metal atoms, nearly all on metals, r²SCAN+rVV10's median error is 26% (0.53 eV; always guessing the measured median gives 15%), and it binds too strongly in 21. That misses our mark of 10%."], "members": [{"member": "a B step (with a triangular microfacet) of Re(0001)", "r²SCAN+rVV10": -4.146, "PBEsol": -4.147, "RPBE": -3.176}, {"member": "an A step (with a square microfacet) of Re(0001)", "r²SCAN+rVV10": -4.486, "PBEsol": -4.464, "RPBE": -3.478}], "agreement": {"margin": 0.02, "all methods": {"on_each_member's_sign": {"agree": 2, "disagree": 0}, "on_each_pair's_order": {"agree": 1, "disagree": 0}}, "PBEsol against r²SCAN+rVV10": {"on_each_member's_sign": {"agree": 2, "disagree": 0}, "on_each_pair's_order": {"agree": 1, "disagree": 0}, "mean_difference": 0.0105, "mean_absolute_difference_as_percent_of_the_mean_size": 0.3, "mean_absolute_difference_in_changes_between_members_as_percent_of_their_mean_size": 6.8}, "RPBE against r²SCAN+rVV10": {"on_each_member's_sign": {"agree": 2, "disagree": 0}, "on_each_pair's_order": {"agree": 1, "disagree": 0}, "mean_difference": 0.989, "mean_absolute_difference_as_percent_of_the_mean_size": 22.9, "mean_absolute_difference_in_changes_between_members_as_percent_of_their_mean_size": 11.2}}}]}